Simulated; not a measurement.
{"formula": "Fr2CuAsCl6", "space_group": "Fm-3m", "property": "band gap", "method": {"name": "HSE06, without phonons or spin–orbit coupling, but for the values that name the coupling", "program": "dft", "known_error": "In our tests on 80 compounds of Cu or Ag, HSE06 missed the measured gap by 0.35 eV on average, and was usually too narrow."}, "notes": ["HSE06's band edges were sought on its k-mesh, at points where the ground state's bands lie at or near their edges, and where its own levels pointed to a narrower gap. So a place that symmetry doesn't fix is usually taken from those bands, and is only rough.", "The change that spin–orbit coupling makes to the gap is from HSE06 made self-consistent with it.", "Coordinates of k are in the reciprocal axes of the conventional cell.", "The remaining notes are on the crystal's structure and ground state.", "Nearly all the compounds of Fr from which the hull is built are copies of like elements' compounds, so a missing competing phase is likelier than usual.", "r²SCAN binds monovalent Cu in halides too weakly against divalent Cu and the metal, by 0.3 to 0.5 eV for each Cu atom in our tests against measurement. So it makes the real CuCl, CuBr and CuI unstable, and halides with less Cu too stable."], "values": {"band_gap_eV": 1.54, "gap_type": "indirect", "valence_top_at": "X", "conduction_bottom_at": "L", "least_direct_gap_eV": 2.77, "least_direct_gap_at": "near k = (0.75, 0.25, 0.25)", "band_gap_with_spin_orbit_eV": 1.53, "least_direct_gap_with_spin_orbit_eV": 2.75}, "structure": {"cell": {"a": 10.145}, "sites": [["Fr", "8c", 0.25, 0.25, 0.25], ["Cu", "4a", 0, 0, 0], ["As", "4b", 0.5, 0.5, 0.5], ["Cl", "24e", 0.2489, 0, 0]], "relaxed_in": "r²SCAN+rVV10", "starting_structure": "a guess, made by putting other elements into another crystal's structure, with its cell estimated from like compounds, by learned potentials and a fit to DFT's volumes"}, "ground_state": {"method": "r²SCAN+rVV10", "program": "dft", "energy_above_hull_meV_per_atom": 33, "band_gap_eV": 0.67, "band_gap_with_spin_orbit_eV": 0.65, "magnetic_order": "none"}, "run_times": {"this_property": ["HSE06 single point (10 atoms, 4×4×4 k-mesh): 29 s on 16 vCPUs (Intel Xeon).", "HSE06 single point with band energies (10 atoms, 4×4×4 k-mesh, bands at 1 k-point): 21 s on 32 vCPUs (Intel Xeon).", "HSE06 single point with band energies (10 atoms, 16 k-points, bands at 2 k-points): 15 s on 16 vCPUs (Intel Xeon).", "HSE06+SOC single point with band energies (10 atoms, 16 k-points, bands at 2 k-points): 3.7 min on 32 vCPUs (Intel Xeon).", "Together these used 2.3 vCPU-hours."]}}